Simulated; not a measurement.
{"formula": "Ca5ZnGa2", "space_group": "I4/mcm", "property": "orbital make-up of the electronic states", "method": {"name": "r²SCAN, with Löwdin's projections of the states", "program": "our DFT code", "known_error": "In our tests on 61 crystals, our DFT code and VASP agreed within 0.05 eV on a centre and 1 point on a share nine times in ten, but another choice of orbitals often changes a share by 10 to 60% of itself, and typically moves a centre by 0.1 eV, or by 0.3 for an early metal's d and 0.7 for a metal's p."}, "notes": ["Our DFT code projects the states on free atoms' orbitals, made orthogonal by Löwdin's method, and our own script averages over energy, so counts and shares are approximate.", "The remaining notes are on the crystal's structure and ground state.", "r²SCAN can give a metal moments that are too large, or that the real one lacks, and can choose the wrong order."], "values": {"filled_shells": null, "shares_at_the_fermi_level_percent": null}, "structure": {"cell": {"a": 7.981, "c": 14.813}, "sites": [["Ca", "4c", 0, 0, 0], ["Ca", "16l", 0.1743, 0.6743, 0.1418], ["Zn", "4a", 0, 0, 0.25], ["Ga", "8h", 0.3877, 0.8877, 0]], "relaxed_in": "r²SCAN", "starting_structure": "a calculated one from the Alexandria database"}, "ground_state": {"method": "r²SCAN", "program": "our DFT code", "energy_above_hull_meV_per_atom": 29, "magnetic_order": "ferromagnetic"}, "notes_on_the_results": {"notes": ["A run for this analysis departs from the ground state's: a moment differs by 0.83 μB. So one of the two isn't converged, or they are in different states. For that reason its figures, which follow, don't count as the crystal's values. Filled states per atom, of the shells that this analysis covers, with their centre, and in brackets their mean energies around the 10% and the 90% mark: Zn 3d, 10.0 electrons at −7.06 eV (−7.11 to −7.04); Ga 4s, 1.5 electrons at −5.83 eV (−7.40 to −2.51); Ga 4p, 3.3 electrons at −1.32 eV (−3.78 to −0.23). Energies are from the Fermi level, and states are counted down to −17 eV. A shell may have gaps between its marks, and a little weight in a distant band can pull either one far out.", "A run for this analysis departs from the ground state's: a moment differs by 0.83 μB. So one of the two isn't converged, or they are in different states. For that reason its figures, which follow, don't count as the crystal's values. States at the Fermi level, per eV and per atom of each element: Ca 3d 0.474, Zn 3d 0.002, Ga 4s 0.008 and Ga 4p 0.686. So the states there are 47% Ca 3d, 27% Ga 4p and 26% in other orbitals. The d shell of Ca is wide enough to take in part of its neighbours' states, so its share can be too high. All the states, of both spins, per eV and atom: 0.635 at the Fermi level. Below it they average 0.859 over 0.3 eV and 0.653 over 1.5 eV, and above it 0.842 and 0.643. Within 1.5 eV of the Fermi level, and averaged over about 0.1 eV, that density is highest (0.98) at +0.05 eV, and stays above half of that from −1.08 to +0.72 eV. It is lowest (0.29) at the lower end of that range."]}, "run_times": {"this_property": ["Our DFT code, r²SCAN single point with density of states, 8 runs (16 atoms, 10×10×10 k-mesh for the density of states, spin-polarised): from 80 s (5×5×5 k-mesh) to 4.6 min (8×8×8 k-mesh) on 16 vCPUs, summing to 24 min.", "Of these, the runs added for the analysis of the shells (methods run: r²SCAN) used 2.9 vCPU-hours.", "Of these, the runs added for the analysis of the Fermi level (methods run: r²SCAN) used 3.5 vCPU-hours.", "A calculation may also rest on runs that weren't added for it."]}}